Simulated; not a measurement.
{"formula": "Ba2PdF6", "space_group": "Cmce", "property": "dielectric response", "method": {"name": "r²SCAN perturbation theory, at 0 K", "program": "dft", "known_error": "In our tests against measurements, in r²SCAN, electronic permittivities under 5, in transition metals' compounds, were typically 10% off (4 crystals), and static ones under 20 were 4% off (85, mostly measured at room temperature)."}, "notes": ["The indices and the reflectance, at normal incidence, hold well below the gap and above the vibrations, and the polarisability is by Clausius and Mossotti's relation. A single permittivity is a mean over directions, and the single index and the reflectance follow from the mean electronic permittivity. The principal indices are listed lowest first, and the birefringence is their spread.", "Tensors have x along a and y in the plane of a and b, and a Born tensor is that of the atom at its site's listed position, with a row for each direction of the field. An element's sites are numbered in the structure's order.", "The listed frequencies are harmonic, at Γ and transverse, with each degenerate set given once. Stability away from Γ wasn't calculated.", "The remaining notes are on the crystal's structure and ground state.", "In our tests on compounds of Rh, Ir, Pd, Pt or Au with oxygen or a halogen, the gap in r²SCAN was typically 30 to 50% narrower than HSE06's, which may itself be too wide."], "values": {"static_permittivity": 6.9, "electronic_permittivity": 2.48, "ionic_permittivity": 4.42, "refractive_index": 1.57, "principal_refractive_indices": [1.565, 1.565, 1.592], "birefringence": 0.027, "reflectance_below_the_gap": 0.05, "electronic_polarisability_Å3_per_formula_unit": 12.9, "static_permittivity_tensor": [[6.82, 0, 0], [0, 6.94, 0], [0, 0, 6.93]], "electronic_permittivity_tensor": [[2.53, 0, 0], [0, 2.45, 0], [0, 0, 2.45]], "born_charges_e": [{"site": "Ba", "mean": 2.71, "tensor": [[2.69, 0, 0], [0, 2.72, 0.15], [0, -0.1, 2.72]]}, {"site": "Pd", "mean": 1.67, "tensor": [[2.26, 0, 0], [0, 1.37, -0.95], [0, -0.95, 1.38]]}, {"site": "F1", "mean": -1.35, "tensor": [[-1.43, 0, 0.04], [0, -1.31, 0], [0.06, 0, -1.3]]}, {"site": "F2", "mean": -1.1, "tensor": [[-1.2, -0.43, 0.44], [-0.45, -1.05, 0.13], [0.46, 0.13, -1.05]]}], "infrared_active_frequencies_cm-1": [62, 65, 101, 106, 118, 118, 143, 166, 177, 189, 210, 221, 223, 231, 233, 260, 260, 268, 495, 495, 525], "permittivity_that_each_adds": [0.3, 0.39, 0.18, 0.12, 0.01, 0.8, 0.01, 0.02, 0.6, 0.74, 0.11, 0.02, 0.01, 0.0, 0.07, 0.15, 0.15, 0.49, 0.08, 0.08, 0.1], "other_optical_frequencies_cm-1": [46, 52, 74, 75, 79, 80, 97, 111, 135, 142, 165, 178, 193, 193, 197, 199, 204, 207, 213, 228, 240, 241, 246, 296, 301, 434, 435, 494, 505, 509], "highest_polar_longitudinal_frequency_cm-1": 563}, "structure": {"cell": {"a": 17.09, "b": 6.199, "c": 6.193}, "sites": [["Ba", "8d", 0.3396, 0, 0], ["Pd", "4a", 0, 0, 0], ["F", "8e", 0.25, 0.244, 0.25], ["F", "16g", 0.0825, 0.1581, 0.8416]], "relaxed_in": "r²SCAN", "starting_structure": "a measured one from the Crystallography Open Database"}, "ground_state": {"method": "r²SCAN", "program": "dft", "energy_above_hull_meV_per_atom": 0, "magnetic_order": "none"}, "notes_on_the_results": {"notes": ["Of the 4.42 that the ions add to the mean permittivity, 0.80 comes from the vibration at 118 cm⁻¹ (kinetic energy 39% Ba, 34% Pd and 27% F), 0.74 from that at 189 cm⁻¹ (84% F and 16% Ba) and 0.60 from that at 177 cm⁻¹ (89% F and 11% Ba). The lowest vibration that adds 0.1 or more is at 62 cm⁻¹ (45% Pd, 36% F and 19% Ba), and adds 0.30. The polar vibrations' mean frequency, weighted by what each adds and taken over inverse squares, is 118 cm⁻¹.", "The lowest optical vibration's kinetic energy is 94% F, and the highest one's 74% F and 26% Pd.", "The structure's symmetry forbids piezoelectricity."]}, "run_times": {"this_property": ["r²SCAN DFPT Γ-point phonons, permittivity and Born charges with their ground state (18 atoms, 75 k-points, 75-point k-mesh for the density and further k-points of its own for the field's response): 54 s on 16 vCPUs (AMD EPYC)."]}}